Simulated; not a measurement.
{"material": "amorphous SiO₂/largely crystalline HfO₂ with an oxide layer of 50% Al and 50% Mg", "family": "dipole layers between amorphous silica and largely crystalline hafnia", "design": {"dopant": "Al", "codopant": "Mg", "share": 50}, "added_cations_1e14_per_cm2": {"Al": 3.63, "Mg": 3.63}, "method": "Learned potentials made this structure. NEP89 quenched the two films, and PET-MAD relaxed them, and then, with every mass set to 25 u, melted the middle of the stack at 5000 K, held it at 3200 K for 4.5 ps, cooled it to 1400 K in 9 ps and then to 100 K, and relaxed it. r²SCAN at 500 eV (PAW, Γ point, dipole correction) then relaxed it for up to 12 steps, towards 0.12 eV/Å. Atoms tagged 0 stayed where the potentials put them, and those tagged 2 moved as one body. The undoped stacks' and crystalline oxides' values were calculated beforehand in the DFT code, with the same PAW files. A threshold shift is the vacuum step of a blank, which is the same stack with a layer of HfO₂, less this stack's.", "check_against_measurements": "This method missed its check: for six elements, differences between mean shifts were 0.32 V off, where 0.25 was allowed and predicting no change gives 0.44. That supports a large change's direction, and not its size. The other quantities are unchecked. Measured with Al alone, in other stacks: +40 mV for each 10¹⁴/cm² (Suarez-Segovia et al., IEEE Electron Device Letters), and +0.12 V for 0.56 nm of its oxide (Zheng et al., IEEE Transactions on Electron Devices, 2022).", "limits": "There is no silicon channel, gate metal or fixed charge, and the layer was put at the interface by hand. The potentials have no explicit long-range electrostatics. PET-MAD's energies favour large dipoles more than r²SCAN's do, so it probably exaggerates differences between layers. The slab's free faces can set its gap. The melt's height is fixed by an assumed volume for each oxide, which the added thickness mostly repeats.", "note": "This is one small glass. Its step scatters from glass to glass by 0.6 to 1.2 V, depending on the layer, so only the mean of many is a prediction. A state's shares are as the DFT code divides it among the atoms, and another division would give other shares.", "zero_of_the_shifts": "The blank only adds HfO₂ to HfO₂, which should shift nothing, yet its vacuum step lies 0.26 ± 0.05 V from that of the stack with no layer, for an unknown cause. So the zero of these shifts is unsure by about that much, and those from the blank were mostly more negative than the measured ones.", "threshold_shift_of_all_cells_V": {"mean": -0.264, "standard_error": 0.083, "cells": 128, "mean_from_the_stack_with_no_layer": 0.0}, "r2SCAN": {"vacuum_step_hafnia_less_silica_eV": -2.249, "slab_gap_eV": 4.001, "highest_filled_state_shares": {"Si": 0.03, "O": 0.96, "Hf": 0.0, "Mg": 0.0, "Al": 0.01}, "lowest_empty_state_shares": {"Si": 0.0, "O": 0.39, "Hf": 0.61, "Mg": 0.0, "Al": 0.0}, "threshold_shift_V": 0.167, "largest_force_left_eV_per_angstrom": 0.054, "dopants": {"Al": {"effective_coordination_number": 3.92, "oxygen_bond_angstrom": 1.771, "share_of_its_oxygens_on_Si": 0.67, "share_of_its_oxygens_on_Hf": 0.33}, "Mg": {"effective_coordination_number": 3.84, "oxygen_bond_angstrom": 2.004, "share_of_its_oxygens_on_Si": 0.27, "share_of_its_oxygens_on_Hf": 0.87}}, "Si_O_Si_bridges": 41, "oxygens_on_one_Si": 14, "O_O_bonds": 0}, "structure_from_the_learned_potentials": {"cell_angstrom": [10.5, 10.5, 28.0], "elements": "Si Si Si O O Si O Si O O O O O Si O Si O Si O O O Si O O Si O O O O O Si Si Si O Si Si O Si O O O O Si O Si O O O O O Si Si O O O Si Si O O O Si O O Si O O O O O O O O Hf O O O Hf O O O O O O O O O O O Hf Hf O O O O Hf O Hf Hf Hf Hf Hf O O O O Hf O Hf O Hf Hf O O O O Hf O O Hf O Hf Hf Hf O O Hf Hf O Hf Hf O O O O Hf O O O O O O O O O O Mg Al O Mg O Mg Al Al O Al O Mg O O O O O", "tags": "100000100111101010100010000011111100110000011010001111111110111101101000122212212212222111111221112121211212122211211122211221112212212111221221111111111111111111", "positions_angstrom": [[3.487, 6.085, 11.81], [4.351, 6.326, 8.695], [2.448, 8.462, 7.846], [2.838, 4.144, 6.006], [7.627, 9.33, 5.149], [5.653, 1.527, 7.596], [5.115, 0.775, 8.913], [7.677, 0.293, 5.843], [6.146, 0.677, 6.276], [10.134, 6.198, 14.406], [4.417, 9.446, 10.775], [3.94, 6.192, 10.251], [3.14, 3.798, 14.203], [7.079, 5.138, 5.949], [8.4, 10.114, 11.65], [1.261, 4.443, 6.256], [0.961, 3.598, 10.359], [0.442, 7.311, 6.197], [5.002, 9.02, 13.775], [1.574, 8.473, 6.463], [0.241, 3.421, 5.455], [9.214, 2.897, 5.771], [7.3, 4.198, 11.225], [8.537, 1.519, 5.112], [8.112, 7.9, 5.779], [5.745, 7.101, 8.537], [7.882, 7.853, 7.4], [10.353, 6.924, 7.648], [9.241, 4.401, 9.536], [0.43, 0.168, 11.158], [0.118, 7.592, 9.151], [9.532, 10.235, 10.468], [8.37, 5.211, 10.643], [0.485, 6.199, 9.912], [7.291, 6.694, 8.389], [4.309, 4.074, 6.685], [8.38, 2.01, 12.901], [8.401, 0.418, 13.085], [3.362, 9.729, 8.194], [4.557, 2.524, 6.997], [8.149, 4.062, 5.387], [8.451, 0.153, 7.261], [8.473, 1.536, 8.129], [9.61, 8.724, 9.788], [3.928, 10.409, 9.589], [7.405, 5.312, 7.54], [1.474, 8.445, 9.124], [3.285, 7.091, 7.761], [7.002, 2.208, 8.199], [9.685, 7.836, 5.344], [6.348, 9.302, 14.579], [9.538, 5.157, 13.32], [7.892, 6.548, 9.858], [3.066, 7.507, 12.371], [0.143, 4.001, 13.044], [1.898, 0.725, 11.603], [4.658, 4.268, 13.873], [9.093, 0.982, 9.522], [1.79, 2.209, 12.344], [4.376, 4.826, 8.119], [1.344, 3.712, 11.918], [4.666, 5.438, 12.744], [2.284, 5.002, 11.968], [0.325, 4.663, 9.327], [0.984, 4.418, 7.876], [2.782, 0.885, 10.244], [5.699, 3.128, 13.409], [9.368, 2.627, 7.369], [8.14, 3.649, 16.074], [7.318, 6.586, 5.214], [1.026, 5.926, 5.618], [5.529, 4.662, 5.759], [0.774, 2.849, 18.726], [3.82, 6.375, 21.065], [6.307, 1.129, 22.824], [3.82, 9.874, 21.067], [7.048, 2.52, 18.804], [6.35, 6.375, 20.868], [1.103, 6.371, 20.888], [5.031, 4.789, 19.041], [6.306, 4.626, 22.822], [3.508, 1.121, 22.885], [9.166, 2.66, 18.103], [8.747, 8.123, 22.888], [1.062, 4.622, 22.845], [6.307, 8.132, 22.818], [9.077, 2.868, 21.073], [0.056, 0.91, 19.287], [9.374, 9.853, 18.421], [6.083, 9.781, 18.558], [5.328, 8.092, 19.292], [2.333, 4.882, 18.724], [2.471, 0.986, 15.837], [6.349, 9.882, 20.864], [2.359, 6.372, 22.468], [10.339, 8.215, 19.296], [6.359, 6.283, 18.704], [3.756, 5.073, 17.372], [10.194, 1.12, 21.368], [0.545, 10.375, 15.472], [7.6, 9.873, 22.452], [10.345, 6.385, 17.161], [1.104, 9.873, 20.887], [9.216, 10.445, 16.509], [0.694, 3.655, 16.836], [2.359, 2.871, 22.468], [6.121, 9.382, 16.262], [10.192, 4.62, 21.37], [7.745, 8.483, 18.29], [7.6, 6.373, 22.455], [2.359, 9.872, 22.468], [9.076, 9.871, 21.071], [5.021, 6.663, 17.25], [7.725, 0.573, 18.811], [6.352, 2.871, 20.865], [1.16, 6.531, 18.772], [5.22, 1.137, 19.239], [3.361, 3.246, 16.726], [7.6, 2.869, 22.454], [3.507, 8.122, 22.884], [4.938, 4.625, 21.349], [1.82, 2.799, 15.322], [9.124, 4.697, 17.504], [1.104, 2.866, 20.886], [3.822, 2.874, 21.069], [2.039, 10.006, 18.99], [4.059, 1.489, 17.397], [7.615, 4.597, 18.863], [4.937, 8.126, 21.346], [4.94, 1.124, 21.348], [2.479, 1.558, 18.695], [1.063, 8.124, 22.845], [8.746, 4.619, 22.886], [10.363, 4.69, 19.259], [10.193, 8.123, 21.37], [0.09, 1.804, 15.064], [5.947, 2.266, 17.202], [2.39, 6.533, 16.518], [1.064, 1.124, 22.845], [8.75, 1.119, 22.887], [0.609, 8.398, 15.064], [9.077, 6.372, 21.076], [3.506, 4.624, 22.883], [7.072, 0.143, 14.002], [8.02, 4.683, 13.808], [9.458, 8.201, 13.88], [3.835, 9.073, 12.418], [2.552, 10.265, 12.713], [7.572, 7.954, 16.422], [7.564, 8.142, 14.51], [8.935, 1.908, 16.134], [7.086, 4.86, 15.402], [7.258, 3.323, 12.711], [7.559, 6.031, 16.726], [0.796, 6.801, 15.709], [9.212, 5.898, 11.916], [3.704, 8.078, 17.218], [0.903, 9.799, 17.436], [5.338, 4.852, 15.281], [2.507, 8.02, 18.844], [9.668, 10.169, 13.826], [3.934, 9.956, 17.802]]}, "structure_after_r2SCAN": {"cell_angstrom": [10.5, 10.5, 28.0], "elements": "Si Si Si O O Si O Si O O O O O Si O Si O Si O O O Si O O Si O O O O O Si Si Si O Si Si O Si O O O O Si O Si O O O O O Si Si O O O Si Si O O O Si O O Si O O O O O O O O Hf O O O Hf O O O O O O O O O O O Hf Hf O O O O Hf O Hf Hf Hf Hf Hf O O O O Hf O Hf O Hf Hf O O O O Hf O O Hf O Hf Hf Hf O O Hf Hf O Hf Hf O O O O Hf O O O O O O O O O O Mg Al O Mg O Mg Al Al O Al O Mg O O O O O", "tags": "100000100111101010100010000011111100110000011010001111111110111101101000122212212212222111111221112121211212122211211122211221112212212111221221111111111111111111", "positions_angstrom": [[3.532, 5.986, 11.802], [4.351, 6.326, 8.695], [2.448, 8.462, 7.846], [2.838, 4.144, 6.006], [7.627, 9.33, 5.149], [5.653, 1.527, 7.596], [5.13, 0.766, 8.918], [7.677, 0.293, 5.843], [6.146, 0.677, 6.276], [10.077, 5.94, 14.339], [4.42, 9.384, 10.744], [3.935, 6.171, 10.245], [3.191, 3.626, 14.043], [7.079, 5.138, 5.949], [8.36, 9.986, 11.516], [1.261, 4.443, 6.256], [1.01, 3.529, 10.313], [0.442, 7.311, 6.197], [5.092, 9.002, 13.673], [1.574, 8.473, 6.463], [0.241, 3.421, 5.455], [9.214, 2.897, 5.771], [7.294, 4.071, 11.089], [8.537, 1.519, 5.112], [8.112, 7.9, 5.779], [5.745, 7.101, 8.537], [7.882, 7.853, 7.4], [10.353, 6.924, 7.648], [9.271, 4.354, 9.495], [0.422, 0.114, 11.094], [0.148, 7.548, 9.142], [9.529, 10.181, 10.387], [8.353, 5.13, 10.576], [0.503, 6.162, 9.92], [7.291, 6.694, 8.389], [4.309, 4.074, 6.685], [8.455, 1.834, 12.736], [8.488, 0.243, 12.956], [3.362, 9.729, 8.194], [4.557, 2.524, 6.997], [8.149, 4.062, 5.387], [8.451, 0.153, 7.261], [8.473, 1.536, 8.129], [9.618, 8.677, 9.722], [3.952, 10.379, 9.578], [7.405, 5.312, 7.54], [1.5, 8.406, 9.141], [3.285, 7.091, 7.761], [7.002, 2.208, 8.199], [9.685, 7.836, 5.344], [6.477, 9.149, 14.442], [9.506, 4.94, 13.221], [7.89, 6.503, 9.856], [3.166, 7.393, 12.437], [0.142, 3.83, 12.937], [1.89, 0.623, 11.569], [4.717, 4.02, 13.695], [9.104, 0.976, 9.508], [1.832, 2.109, 12.329], [4.376, 4.826, 8.119], [1.389, 3.618, 11.868], [4.732, 5.265, 12.652], [2.287, 4.94, 11.956], [0.35, 4.629, 9.326], [0.984, 4.418, 7.876], [2.804, 0.834, 10.249], [5.688, 2.856, 13.15], [9.368, 2.627, 7.369], [8.267, 3.301, 15.849], [7.318, 6.586, 5.214], [1.026, 5.926, 5.618], [5.529, 4.662, 5.759], [0.929, 2.502, 18.457], [3.985, 6.026, 20.8], [6.473, 0.78, 22.559], [3.986, 9.526, 20.802], [7.204, 2.188, 18.541], [6.515, 6.026, 20.602], [1.268, 6.022, 20.623], [5.184, 4.452, 18.753], [6.472, 4.277, 22.556], [3.673, 0.772, 22.62], [9.314, 2.311, 17.852], [8.912, 7.774, 22.622], [1.227, 4.273, 22.579], [6.472, 7.782, 22.552], [9.242, 2.519, 20.808], [0.21, 0.548, 19.016], [9.517, 9.498, 18.16], [6.229, 9.447, 18.293], [5.481, 7.754, 19.035], [2.49, 4.535, 18.461], [2.609, 0.659, 15.568], [6.514, 9.533, 20.598], [2.524, 6.023, 22.203], [10.516, 7.886, 19.042], [6.506, 5.962, 18.43], [3.905, 4.731, 17.095], [10.36, 0.771, 21.103], [0.716, 10.042, 15.19], [7.765, 9.524, 22.187], [10.457, 6.096, 16.957], [1.269, 9.524, 20.622], [9.357, 10.049, 16.257], [0.827, 3.348, 16.588], [2.524, 2.522, 22.202], [6.291, 9.139, 16.119], [10.357, 4.271, 21.105], [7.894, 8.117, 18.047], [7.765, 6.024, 22.19], [2.524, 9.523, 22.203], [9.242, 9.522, 20.806], [5.152, 6.35, 16.987], [7.877, 0.233, 18.544], [6.517, 2.522, 20.6], [1.328, 6.186, 18.51], [5.365, 0.796, 18.976], [3.48, 2.892, 16.482], [7.765, 2.52, 22.189], [3.672, 7.773, 22.619], [5.104, 4.276, 21.083], [1.928, 2.472, 15.076], [9.284, 4.353, 17.254], [1.269, 2.517, 20.62], [3.988, 2.524, 20.804], [2.174, 9.652, 18.716], [4.192, 1.142, 17.122], [7.77, 4.263, 18.612], [5.102, 7.777, 21.081], [5.105, 0.776, 21.083], [2.621, 1.212, 18.429], [1.228, 7.775, 22.58], [8.911, 4.27, 22.62], [10.518, 4.339, 19.001], [10.358, 7.774, 21.105], [0.197, 1.469, 14.874], [6.088, 1.95, 16.946], [2.479, 6.224, 16.299], [1.229, 0.775, 22.58], [8.915, 0.77, 22.621], [0.738, 8.079, 14.743], [9.242, 6.023, 20.81], [3.671, 4.275, 22.618], [7.237, 0.026, 13.996], [7.995, 4.422, 13.64], [9.529, 7.937, 13.594], [3.867, 8.987, 12.379], [2.506, 10.126, 12.679], [7.73, 7.637, 16.162], [7.634, 7.959, 14.265], [8.998, 1.512, 15.881], [7.163, 4.5, 15.25], [7.269, 3.086, 12.503], [7.683, 5.706, 16.491], [0.878, 6.522, 15.492], [9.196, 5.779, 11.871], [3.807, 7.738, 16.97], [1.073, 9.431, 17.143], [5.418, 4.487, 15.134], [2.669, 7.672, 18.625], [9.763, 9.916, 13.592], [4.054, 9.614, 17.544]]}, "run_times": ["melt and quench of 2 cells with the learned potential PET-MAD, 64 runs (162 atoms): 2,383 to 5,736 s each on 4 vCPUs (AMD EPYC, Intel Xeon).", "r²SCAN relaxation, 128 runs (162 atoms): 90 to 1,083 s each on 16 vCPUs (AMD EPYC, Intel Xeon).", "HSE06 single point, 4 runs (162 atoms): 473 to 665 s each on 16 vCPUs (AMD EPYC, Intel Xeon)."]}